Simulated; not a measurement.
{"material": "Ru(0001) on Sr-ended SrSnO₃(010) (orthorhombic perovskite structure)", "family": "metal films on oxides and halides", "design": {"metal": "Ru(0001)", "substrate": "SrSnO3(010):Sr"}, "interface": "Ru(0001) on Sr-ended SrSnO₃(010) (orthorhombic perovskite structure)", "metal_structure": "hcp", "model": "A clean film on a clean face, at 0 K. It is strained to a common cell with at least six of its atoms to a layer, and never to a smaller one or a multiple of that, even where the two lattices match, so it usually meets the face at many different sites. The work of adhesion is the work to part them, or twice the metal's surface energy if that is less. The contact angle follows from it by the Young–Dupré equation.", "method": "r²SCAN+rVV10 with PAW at 450 eV, in the DFT code. The learned potential PET-MAD searched for the face's reconstruction and the film's placing, and DFT relaxed the lowest that it found, with the ceramic's lower half held and the film's outer layers rigid. There is no dipole correction. Each material's crystal and surface energy, and an insulator's band edges, were calculated once beforehand, and aren't among this design's timed runs.", "check_against_measurements": {"summary": "The work of adhesion was compared with published wetting, mostly read at second hand (Harding 1970, Ogino 1973, Li 1992, Gladkikh 2015, and others). Nearly all is of liquid drops, whose works were divided by 0.78, the median ratio of the liquids' measured tensions to the calculated surface energies. On 46 pairs, changes were 0.73 J/m² off, against 0.84 for predicting none, but changes of substrate alone were no better than predicting none, and Fe, Co and Ni on silica came out about 1 J/m² too low. So the least change is supported only for a change of metal. A single contact angle, fitted to all pairs, does better, at 0.60. Pairs that reacted in the laboratory were left out, though some are allowed here, such as Ti on MgO. The angle was not scored, and the height and the barrier are unchecked. Three pairs that were found later, on Y₂O₃ and BaTiO₃, were missed by 0.4 to 0.6 J/m², and leave those figures nearly as they are. Only 16 of the listed crystals were compared, so the rest are unchecked, as are films of Sb, Bi and compounds.", "properties": {"work of adhesion": {"bar": "missed, with an error in a change of 0.73 J/m² where at most 0.45 was allowed, and 73% of signs right where 80% were needed", "least_change_taken_as_resolved": "0.8 J/m²"}}, "failed": {"a work of adhesion's change between two substrates": "an error in a change of 0.68 J/m², against a bar of 0.45 and 0.60 for predicting no change"}}, "warnings": ["This face's ending names its highest atoms, or an ionic crystal's highest cation, which needn't make up its whole outer plane.", "A barrier below about 1 eV may be no barrier at all, since r²SCAN's Fermi level stops near its own conduction edge, which lies up to 0.8 eV below HSE06's."], "work_of_adhesion_J_per_m2": 0.95, "work_to_part_J_per_m2": 0.95, "work_to_part_before_sides_relax_J_per_m2": 1.2, "work_to_part_by_PET_MAD_J_per_m2": 0.62, "given_back_as_sides_relax_J_per_m2": {"film": 0.15, "ceramic": 0.11}, "contact_angle_degrees": 135, "metal_surface_energy_J_per_m2": 3.24, "ceramic_surface_energy_mean_of_both_faces_J_per_m2": 1.5, "first_layer_above_highest_ceramic_atom_angstrom": 2.42, "first_layer_to_nearest_ceramic_atom": {"Ru–Sr": {"least_angstrom": 2.86, "mean_angstrom": 3.22, "film_atoms": 15, "film_atoms_near_the_least": 7, "near_means_within_angstrom": 0.35}, "Ru–O": {"least_angstrom": 2.34, "mean_angstrom": 2.96, "film_atoms": 15, "film_atoms_near_the_least": 6, "near_means_within_angstrom": 0.35}, "Ru–Sn": {"least_angstrom": 4.35, "mean_angstrom": 4.79, "film_atoms": 15, "film_atoms_near_the_least": 6, "near_means_within_angstrom": 0.35}}, "in_the_top_angstrom_of_a_cell_of_the_bare_face": "2 O and 2 Sr", "area_angstrom2": 97.8, "film_principal_strains": [0.0374, -0.0018], "angle_as_laid_between_film_shortest_in_plane_bond_and_face_shortest_repeat_degrees": 15.9, "k_mesh": [3, 2, 1], "electron_barrier_with_HSE06_edges_eV": 0.52, "ceramic_HSE06_gap_on_its_mesh_eV": 3.64, "barrier_range_over_the_middle_atoms_eV": 0.55, "barrier_definition": "The bulk's HSE06 conduction edge, lined up on the electrostatic potential at the slab's middle atoms, less the slab's r²SCAN+rVV10 Fermi level. The range is the span of those atoms' line-ups. That span is between single sites of a thin, relaxed slab, and isn't the mean's error. In 173 test designs the innermost atoms alone moved the mean by at most about 0.25 eV.", "bulk_HSE06_and_r2SCAN_edges_seconds_on_16_CPUs": 79, "crystals": ["SrSnO₃ is indexed in Pnma, with a = 5.713 Å, b = 8.066 Å, c = 5.703 Å, as DFT relaxed it. It started from the Crystallography Open Database's entry 9014162, which PET-MAD relaxed first."], "structure_relaxed_by_PET_MAD": {"cell_angstrom": [[5.703, 5.713, 0.0], [-11.406, 5.713, 0.0], [0.0, 0.0, 34.195]], "elements": ["Sr", "Sr", "Sr", "Sr", "Sr", "Sr", "O", "O", "O", "O", "O", "O", "O", "O", "O", "O", "O", "O", "Sn", "Sn", "Sn", "Sn", "Sn", "Sn", "O", "O", "O", "O", "O", "O", "Sr", "Sr", "Sr", "Sr", "Sr", "Sr", "O", "O", "O", "O", "O", "O", "O", "O", "O", "O", "O", "O", "Sn", "Sn", "Sn", "Sn", "Sn", "Sn", "O", "O", "O", "O", "O", "O", "Sr", "Sr", "Sr", "Sr", "Sr", "Sr", "O", "O", "O", "O", "O", "O", "O", "O", "O", "O", "O", "O", "Sn", "Sn", "Sn", "Sn", "Sn", "Sn", "O", "O", "O", "O", "O", "O", "Sr", "Sr", "Sr", "Sr", "Sr", "Sr", "O", "O", "O", "O", "O", "O", "O", "O", "O", "O", "O", "O", "Sn", "Sn", "Sn", "Sn", "Sn", "Sn", "O", "O", "O", "O", "O", "O", "Ru", "Ru", "Ru", "Ru", "Ru", "Ru", "Ru", "Ru", "Ru", "Ru", "Ru", "Ru", "Ru", "Ru", "Ru", "Ru", "Ru", "Ru", "Ru", "Ru", "Ru", "Ru", "Ru", "Ru", "Ru", "Ru", "Ru", "Ru", "Ru", "Ru", "Ru", "Ru", "Ru", "Ru", "Ru", "Ru", "Ru", "Ru", "Ru", "Ru", "Ru", "Ru", "Ru", "Ru", "Ru", "Ru", "Ru", "Ru", "Ru", "Ru", "Ru", "Ru", "Ru", "Ru", "Ru", "Ru", "Ru", "Ru", "Ru", "Ru"], "positions_angstrom": [[-2.772, 5.642, 19.638], [-8.531, 5.635, 19.626], [2.976, 5.642, 19.632], [-0.096, 8.494, 19.636], [-5.687, 8.545, 19.617], [-0.097, 2.833, 19.634], [-2.667, 2.842, 20.016], [-2.606, 8.762, 19.923], [-8.124, 8.681, 19.986], [5.526, 5.497, 19.966], [-0.246, 5.848, 19.989], [-6.102, 5.811, 19.978], [1.544, 7.032, 18.069], [-4.158, 7.039, 18.145], [-9.897, 7.091, 18.179], [-4.39, 4.207, 18.156], [-4.372, 9.904, 17.937], [1.35, 4.197, 18.184], [-2.889, 2.86, 17.902], [-2.853, 8.584, 17.845], [-8.54, 8.588, 17.891], [-5.702, 5.738, 17.884], [-5.677, 11.43, 17.868], [0.032, 5.718, 17.895], [-1.518, 4.374, 17.765], [-7.226, 4.41, 17.579], [4.157, 4.433, 17.578], [-1.315, 1.543, 17.777], [-1.31, 7.251, 17.664], [-7.008, 7.278, 17.595], [2.858, 5.84, 15.792], [-2.818, 5.837, 15.804], [-8.537, 5.86, 15.787], [-0.028, 2.957, 15.805], [-5.717, 3.006, 15.791], [-5.712, 8.713, 15.785], [-3.161, 2.822, 15.872], [-3.187, 8.44, 15.833], [2.477, 2.8, 15.862], [-5.323, 5.658, 15.855], [-11.072, 5.773, 15.844], [0.326, 5.597, 15.87], [-1.248, 1.613, 14.094], [-1.225, 7.319, 14.108], [-6.95, 7.316, 14.118], [-1.617, 4.466, 14.103], [-7.31, 4.459, 14.12], [4.101, 4.461, 14.12], [-5.705, 5.711, 13.806], [-0.006, 0.006, 13.797], [-0.007, 5.701, 13.805], [-2.846, 2.854, 13.8], [-2.839, 8.557, 13.798], [2.856, 2.854, 13.806], [-4.482, 4.073, 13.577], [-4.474, 9.8, 13.599], [1.229, 4.083, 13.567], [1.63, 6.931, 13.603], [-4.078, 6.938, 13.548], [-9.78, 6.944, 13.553], [-2.883, 5.56, 11.784], [-8.586, 5.56, 11.784], [2.82, 5.56, 11.784], [0.031, 8.416, 11.784], [-5.672, 8.416, 11.784], [0.031, 2.703, 11.784], [-2.467, 2.931, 11.784], [-2.467, 8.644, 11.784], [-8.171, 8.644, 11.784], [5.319, 5.788, 11.784], [-0.384, 5.788, 11.784], [-6.088, 5.788, 11.784], [1.616, 6.95, 10.038], [-4.088, 6.95, 10.038], [-9.791, 6.95, 10.038], [-4.469, 4.093, 10.038], [-4.469, 9.806, 10.038], [1.234, 4.093, 10.038], [-2.848, 2.852, 9.778], [-2.848, 8.566, 9.778], [-8.551, 8.566, 9.778], [-5.708, 5.71, 9.778], [5.698, 5.71, 9.778], [-0.005, 5.71, 9.778], [-1.613, 4.468, 9.465], [-7.317, 4.468, 9.465], [4.09, 4.468, 9.465], [-1.24, 1.611, 9.466], [-1.24, 7.324, 9.466], [-6.943, 7.324, 9.466], [2.893, 5.846, 7.699], [-2.81, 5.846, 7.699], [-8.513, 5.846, 7.699], [-0.042, 2.99, 7.7], [-5.745, 2.99, 7.7], [-5.745, 8.704, 7.7], [-3.213, 2.801, 7.757], [-3.213, 8.514, 7.757], [2.49, 2.801, 7.757], [-5.343, 5.659, 7.757], [-11.046, 5.659, 7.757], [0.36, 5.659, 7.757], [-1.3, 1.556, 5.961], [-1.3, 7.27, 5.961], [-7.003, 7.27, 5.961], [-1.552, 4.413, 5.962], [-7.255, 4.413, 5.962], [4.151, 4.413, 5.962], [-5.652, 5.733, 5.772], [-11.356, 5.733, 5.772], [0.051, 5.733, 5.772], [-2.902, 2.876, 5.772], [-2.902, 8.59, 5.772], [2.801, 2.876, 5.772], [-4.503, 4.08, 5.502], [-4.503, 9.793, 5.502], [1.2, 4.08, 5.502], [1.652, 6.936, 5.5], [-4.052, 6.936, 5.5], [-9.755, 6.936, 5.5], [-2.115, 7.146, 22.442], [-0.186, 9.043, 22.483], [-2.82, 9.666, 22.31], [-5.585, 10.684, 22.202], [-8.191, 11.312, 22.499], [-10.893, 12.036, 22.269], [1.701, 10.946, 22.454], [-0.832, 11.644, 22.231], [-3.711, 12.534, 22.399], [-6.288, 13.214, 22.478], [-8.887, 14.029, 22.187], [-4.673, 7.806, 22.429], [-1.873, 14.394, 22.216], [-4.392, 15.137, 22.459], [-7.004, 15.882, 22.408], [-0.526, 7.456, 24.438], [1.388, 9.358, 24.439], [-1.364, 10.213, 24.405], [-3.995, 10.89, 24.336], [-6.601, 11.639, 24.461], [-9.349, 12.499, 24.381], [3.257, 11.292, 24.45], [0.54, 12.059, 24.448], [-2.05, 12.826, 24.33], [-4.741, 13.584, 24.487], [-7.447, 14.361, 24.417], [-3.218, 8.276, 24.466], [-5.915, 9.042, 24.316], [-8.512, 9.728, 24.455], [-5.501, 16.286, 24.437], [-2.088, 7.12, 26.567], [-0.188, 9.024, 26.567], [-2.849, 9.786, 26.567], [-5.51, 10.548, 26.567], [-8.172, 11.31, 26.567], [-10.833, 12.071, 26.567], [1.714, 10.929, 26.567], [-0.948, 11.691, 26.567], [-3.609, 12.452, 26.567], [-6.271, 13.214, 26.567], [-8.932, 13.976, 26.567], [-4.75, 7.882, 26.567], [-1.708, 14.357, 26.567], [-4.37, 15.118, 26.567], [-7.031, 15.88, 26.567], [-0.568, 7.501, 28.695], [1.333, 9.405, 28.695], [-1.328, 10.167, 28.695], [-3.99, 10.929, 28.695], [-6.651, 11.691, 28.695], [-9.313, 12.452, 28.695], [3.234, 11.31, 28.695], [0.573, 12.072, 28.695], [-2.089, 12.833, 28.695], [-4.75, 13.595, 28.695], [-7.412, 14.357, 28.695], [-3.229, 8.263, 28.695], [-5.891, 9.024, 28.695], [-8.552, 9.786, 28.695], [-5.51, 16.261, 28.695]]}, "structure_relaxed_by_DFT": {"cell_angstrom": [[5.703, 5.713, 0.0], [-11.406, 5.713, 0.0], [0.0, 0.0, 34.195]], "elements": ["Sr", "Sr", "Sr", "Sr", "Sr", "Sr", "O", "O", "O", "O", "O", "O", "O", "O", "O", "O", "O", "O", "Sn", "Sn", "Sn", "Sn", "Sn", "Sn", "O", "O", "O", "O", "O", "O", "Sr", "Sr", "Sr", "Sr", "Sr", "Sr", "O", "O", "O", "O", "O", "O", "O", "O", "O", "O", "O", "O", "Sn", "Sn", "Sn", "Sn", "Sn", "Sn", "O", "O", "O", "O", "O", "O", "Sr", "Sr", "Sr", "Sr", "Sr", "Sr", "O", "O", "O", "O", "O", "O", "O", "O", "O", "O", "O", "O", "Sn", "Sn", "Sn", "Sn", "Sn", "Sn", "O", "O", "O", "O", "O", "O", "Sr", "Sr", "Sr", "Sr", "Sr", "Sr", "O", "O", "O", "O", "O", "O", "O", "O", "O", "O", "O", "O", "Sn", "Sn", "Sn", "Sn", "Sn", "Sn", "O", "O", "O", "O", "O", "O", "Ru", "Ru", "Ru", "Ru", "Ru", "Ru", "Ru", "Ru", "Ru", "Ru", "Ru", "Ru", "Ru", "Ru", "Ru", "Ru", "Ru", "Ru", "Ru", "Ru", "Ru", "Ru", "Ru", "Ru", "Ru", "Ru", "Ru", "Ru", "Ru", "Ru", "Ru", "Ru", "Ru", "Ru", "Ru", "Ru", "Ru", "Ru", "Ru", "Ru", "Ru", "Ru", "Ru", "Ru", "Ru", "Ru", "Ru", "Ru", "Ru", "Ru", "Ru", "Ru", "Ru", "Ru", "Ru", "Ru", "Ru", "Ru", "Ru", "Ru"], "positions_angstrom": [[-2.795, 5.668, 19.626], [-8.566, 5.631, 19.634], [2.939, 5.646, 19.629], [-0.089, 8.49, 19.638], [-5.715, 8.515, 19.63], [-0.072, 2.77, 19.617], [-2.632, 2.778, 19.949], [-2.615, 8.71, 19.88], [-8.178, 8.656, 19.906], [5.502, 5.599, 19.882], [-0.237, 5.848, 19.955], [-6.12, 5.838, 19.904], [1.545, 7.019, 17.998], [-4.162, 7.022, 18.074], [-9.875, 7.054, 18.077], [-4.406, 4.193, 18.121], [-4.404, 9.874, 17.924], [1.31, 4.168, 18.102], [-2.882, 2.862, 17.887], [-2.86, 8.581, 17.837], [-8.543, 8.584, 17.857], [-5.724, 5.734, 17.868], [-5.695, 11.422, 17.837], [0.015, 5.716, 17.883], [-1.539, 4.393, 17.714], [-7.238, 4.4, 17.545], [4.142, 4.43, 17.523], [-1.313, 1.553, 17.649], [-1.324, 7.243, 17.625], [-7.016, 7.274, 17.522], [2.851, 5.854, 15.796], [-2.83, 5.834, 15.81], [-8.542, 5.859, 15.793], [-0.027, 2.97, 15.813], [-5.72, 2.998, 15.8], [-5.71, 8.715, 15.784], [-3.178, 2.85, 15.844], [-3.189, 8.456, 15.81], [2.471, 2.804, 15.822], [-5.333, 5.641, 15.829], [-11.062, 5.728, 15.81], [0.315, 5.613, 15.841], [-1.244, 1.624, 14.078], [-1.223, 7.332, 14.078], [-6.944, 7.327, 14.086], [-1.627, 4.481, 14.072], [-7.321, 4.471, 14.087], [4.087, 4.475, 14.086], [-5.708, 5.711, 13.805], [-0.008, 0.006, 13.795], [-0.008, 5.706, 13.804], [-2.85, 2.861, 13.802], [-2.843, 8.561, 13.797], [2.852, 2.858, 13.803], [-4.48, 4.082, 13.54], [-4.473, 9.804, 13.556], [1.23, 4.094, 13.534], [1.624, 6.942, 13.575], [-4.085, 6.944, 13.529], [-9.79, 6.952, 13.522], [-2.883, 5.56, 11.784], [-8.586, 5.56, 11.784], [2.82, 5.56, 11.784], [0.031, 8.416, 11.784], [-5.672, 8.416, 11.784], [0.031, 2.703, 11.784], [-2.467, 2.931, 11.784], [-2.467, 8.644, 11.784], [-8.171, 8.644, 11.784], [5.319, 5.788, 11.784], [-0.384, 5.788, 11.784], [-6.088, 5.788, 11.784], [1.616, 6.95, 10.038], [-4.088, 6.95, 10.038], [-9.791, 6.95, 10.038], [-4.469, 4.093, 10.038], [-4.469, 9.806, 10.038], [1.234, 4.093, 10.038], [-2.848, 2.852, 9.778], [-2.848, 8.566, 9.778], [-8.551, 8.566, 9.778], [-5.708, 5.71, 9.778], [5.698, 5.71, 9.778], [-0.005, 5.71, 9.778], [-1.613, 4.468, 9.465], [-7.317, 4.468, 9.465], [4.09, 4.468, 9.465], [-1.24, 1.611, 9.466], [-1.24, 7.324, 9.466], [-6.943, 7.324, 9.466], [2.893, 5.846, 7.699], [-2.81, 5.846, 7.699], [-8.513, 5.846, 7.699], [-0.042, 2.99, 7.7], [-5.745, 2.99, 7.7], [-5.745, 8.704, 7.7], [-3.213, 2.801, 7.757], [-3.213, 8.514, 7.757], [2.49, 2.801, 7.757], [-5.343, 5.659, 7.757], [-11.046, 5.659, 7.757], [0.36, 5.659, 7.757], [-1.3, 1.556, 5.961], [-1.3, 7.27, 5.961], [-7.003, 7.27, 5.961], [-1.552, 4.413, 5.962], [-7.255, 4.413, 5.962], [4.151, 4.413, 5.962], [-5.652, 5.733, 5.772], [-11.356, 5.733, 5.772], [0.051, 5.733, 5.772], [-2.902, 2.876, 5.772], [-2.902, 8.59, 5.772], [2.801, 2.876, 5.772], [-4.503, 4.08, 5.502], [-4.503, 9.793, 5.502], [1.2, 4.08, 5.502], [1.652, 6.936, 5.5], [-4.052, 6.936, 5.5], [-9.755, 6.936, 5.5], [-2.115, 7.156, 22.427], [-0.168, 9.038, 22.465], [-2.812, 9.681, 22.338], [-5.571, 10.644, 22.268], [-8.174, 11.297, 22.477], [-10.881, 12.03, 22.272], [1.691, 10.94, 22.444], [-0.856, 11.641, 22.262], [-3.672, 12.504, 22.417], [-6.266, 13.186, 22.461], [-8.895, 14.0, 22.216], [-4.685, 7.81, 22.428], [-1.835, 14.388, 22.281], [-4.369, 15.107, 22.442], [-7.009, 15.871, 22.393], [-0.539, 7.474, 24.432], [1.362, 9.371, 24.436], [-1.33, 10.175, 24.404], [-3.98, 10.896, 24.361], [-6.628, 11.655, 24.457], [-9.33, 12.471, 24.366], [3.253, 11.293, 24.424], [0.562, 12.063, 24.427], [-2.058, 12.812, 24.366], [-4.739, 13.578, 24.456], [-7.428, 14.349, 24.392], [-3.226, 8.258, 24.435], [-5.899, 9.025, 24.357], [-8.532, 9.756, 24.448], [-5.496, 16.262, 24.401], [-2.09, 7.118, 26.508], [-0.188, 9.023, 26.508], [-2.85, 9.784, 26.508], [-5.511, 10.546, 26.508], [-8.173, 11.308, 26.508], [-10.834, 12.07, 26.508], [1.713, 10.927, 26.508], [-0.949, 11.689, 26.508], [-3.61, 12.451, 26.508], [-6.272, 13.212, 26.508], [-8.933, 13.974, 26.508], [-4.751, 7.88, 26.508], [-1.709, 14.355, 26.508], [-4.371, 15.117, 26.508], [-7.032, 15.878, 26.508], [-0.569, 7.499, 28.636], [1.332, 9.404, 28.636], [-1.329, 10.165, 28.636], [-3.991, 10.927, 28.636], [-6.652, 11.689, 28.636], [-9.314, 12.451, 28.636], [3.233, 11.308, 28.636], [0.572, 12.07, 28.636], [-2.09, 12.832, 28.636], [-4.751, 13.593, 28.636], [-7.413, 14.355, 28.636], [-3.23, 8.261, 28.636], [-5.892, 9.023, 28.636], [-8.553, 9.784, 28.636], [-5.512, 16.26, 28.636]]}, "run_times": ["search of a film's placings with PET-MAD (180 atoms): 126 s on 16 vCPUs (AMD EPYC).", "r²SCAN+rVV10 relaxation of a slab, 5 runs (60 to 180 atoms): 39 to 952 s each on 16 vCPUs (AMD EPYC, Intel Xeon).", "r²SCAN+rVV10 levels of a slab (180 atoms): 146 s on 16 vCPUs (AMD EPYC)."]}